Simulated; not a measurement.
{"formula": "Tl3Mn2PaSe6", "space_group": "C2/m", "property": "band gap", "method": {"name": "HSE06, without phonons or spin–orbit coupling, but for the values that name the coupling", "program": "dft", "known_error": "In our tests on 44 magnetic insulators of 3d metals, HSE06 missed the measured gap, mostly an edge of absorption, by 0.7 eV on average, and was usually too wide."}, "notes": ["Whether the gap is direct is judged in the zone of the magnetic cell, which is twice as large as the crystal's primitive cell and folds its bands.", "That is with the moments along c, and is only an estimate, since a magnet's band edges may be other states in the two methods.", "The remaining notes are on the crystal's structure and ground state.", "Few compounds of Pa have been made, so a missing competing phase is likelier than usual.", "r²SCAN+rVV10 can choose the wrong magnetic order, or give one to a crystal that really has none."], "caution": "The crystal's structure or ground state is in some doubt; see the notes after the results.", "structure": {"cell": {"a": 6.828, "b": 11.83, "c": 8.087, "beta": 106.36}, "sites": [["Tl", "2a", 0, 0, 0], ["Tl", "4g", 0, 0.335, 0], ["Mn", "4h", 0, 0.1668, 0.5], ["Pa", "2d", 0, 0.5, 0.5], ["Se", "4i", 0.2272, 0, 0.6977], ["Se", "8j", 0.2352, 0.3309, 0.6981]], "relaxed_in": "r²SCAN+rVV10", "starting_structure": "a calculated one from the Alexandria database"}, "values": {"band_gap_eV": 1.69, "gap_type": "indirect", "least_direct_gap_eV": 1.86, "band_gap_with_spin_orbit_eV": 1.56}, "ground_state": {"method": "r²SCAN+rVV10", "program": "dft", "energy_above_hull_meV_per_atom": 0, "band_gap_eV": 1.21, "band_gap_with_spin_orbit_eV": 1.08, "magnetic_order": "antiferromagnetic"}, "notes_on_the_results": {"notes": ["The gap with spin–orbit coupling is HSE06's, less the 0.13 eV that the coupling takes from the gap in r²SCAN+rVV10 on this structure.", "The remaining notes are on the crystal's structure and ground state.", "The ground state's band edges weren't searched for again with spin–orbit coupling, so its gap with that may be too wide."]}, "run_times": {"this_property": ["HSE06 single point with band energies (24 atoms, 12 k-points, bands at 9 k-points, spin-polarised): 13 min on 32 vCPUs (Intel Xeon).", "PBEsol+U single point (24 atoms, 9 k-points, spin-polarised): 47 s on 4 vCPUs (Intel Xeon).", "HSE06 single point (24 atoms, 12 k-points, spin-polarised): 6.6 min on 16 vCPUs (AMD EPYC).", "Together these used 8.6 vCPU-hours."]}}